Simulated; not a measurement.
{"formula": "Cs2Br3Cl6", "space_group": "C2/c", "property": "orbital make-up of the electronic states", "method": {"name": "r²SCAN+rVV10, with Löwdin's projections of the states", "program": "our DFT code", "known_error": "In our tests on 61 crystals, our DFT code and VASP agreed within 0.05 eV on a centre and 1 point on a share nine times in ten, but another choice of orbitals often changes a share by 10 to 60% of itself, and typically moves a centre by 0.1 eV, or by 0.3 for an early metal's d and 0.7 for a metal's p."}, "notes": ["Our DFT code projects the states on free atoms' orbitals, made orthogonal by Löwdin's method, and our own script averages over energy, so counts and shares are approximate.", "A shell's centre is the mean energy of the middle 80% of its filled states, over all its element's atoms, and its marks are the means around their 10% and 90% points. Its count includes its share of the bonds, so a formally empty shell has one too.", "Energies are from the valence-band top, and states are counted down to −17 eV. A shell may have gaps between its marks, so its centre is a mean and needn't be a level. Weight in a distant band can pull a mark far out, and the centre too.", "The shares of the highest filled and the lowest empty state are means over any states that are degenerate with them. Those within 0.3 eV can differ, since a flatter band nearby can outweigh that state.", "The rest of the states lies in shells that aren't named, such as most elements' outer s, or in no orbital, as between the atoms. Most metals' empty p shells aren't projected on, so their neighbours' counts and shares take in part of that weight.", "The empty d shell of Cs isn't projected on, so the other atoms' shares take in part of that weight.", "These states are calculated without spin–orbit coupling, which would split Br 4p and Cs 5p.", "The remaining notes are on the crystal's structure and ground state.", "r²SCAN+rVV10 can choose the wrong magnetic order, or give one to a crystal that really has none."], "caution": "The crystal's structure or ground state is in some doubt; see the notes after the results.", "values": {"filled_shells": {"Cs 5p": {"electrons_per_atom": 6.0, "centre_eV": -6.55, "lower_mark_eV": -6.7, "upper_mark_eV": -6.2}, "Br 4p": {"electrons_per_atom": 4.8, "centre_eV": -2.39, "lower_mark_eV": -5.5, "upper_mark_eV": -0.3}, "Cl 3p": {"electrons_per_atom": 5.4, "centre_eV": -1.69, "lower_mark_eV": -4.2, "upper_mark_eV": -0.4}}, "shares_within_0.3_eV_of_the_valence_band_top_percent": {"Cl 3p": 53, "Br 4p": 46, "the rest": 1}, "shares_within_0.3_eV_of_the_conduction_band_bottom_percent": {"Br 4p": 62, "Cl 3p": 37, "the rest": 1}, "shares_of_the_highest_filled_state_percent": {"Cl 3p": 56, "Br 4p": 43, "the rest": 1}, "shares_of_the_lowest_empty_state_percent": {"Br 4p": 65, "Cl 3p": 35, "the rest": 1}, "other_spins_edge_below_the_valence_band_top_eV": 0.05, "other_spins_edge_above_the_conduction_band_bottom_eV": 2.35, "top_and_bottom_have_opposite_spins": false}, "structure": {"cell": {"a": 19.589, "b": 5.026, "c": 15.146, "beta": 102.37}, "sites": [["Cs", "8f", 0.1408, 0.258, 0.0106], ["Br", "4e", 0, 0.253, 0.25], ["Br", "8f", 0.1602, 0.4966, 0.7646], ["Cl", "8f", 0.0259, 0.2516, 0.41], ["Cl", "8f", 0.1, 0.2338, 0.6458], ["Cl", "8f", 0.2181, 0.7563, 0.8929]], "relaxed_in": "r²SCAN+rVV10", "starting_structure": "a calculated one from the Alexandria database"}, "ground_state": {"method": "r²SCAN+rVV10", "program": "our DFT code", "energy_above_hull_meV_per_atom": 72, "magnetic_order": "ferromagnetic", "kind_of_order_is_decided_in_this_method": false}, "notes_on_the_results": {"notes": ["The highest energy at which Cs 5p holds most of the states is −6.37 eV, and the next band begins 1.15 eV above that.", "The remaining notes are on the crystal's structure and ground state.", "The crystal's relaxation moved far from the starting structure.", "The magnetic order is undecided, since the lowest states are too close to rank with confidence.", "The gap depends on the order: in r²SCAN+rVV10 and on the same k-points, another state, with opposed spins and no net moment, has a gap that is 0.09 eV wider.", "In r²SCAN+rVV10, a gap as narrow as this crystal's is often half the real one, or less."]}, "run_times": {"this_property": ["Our DFT code, r²SCAN+rVV10 single point with density of states (22 atoms, 108 k-points, 576-point k-mesh for the density of states, spin-polarised): 10 min on 16 vCPUs (Intel Xeon)."]}}